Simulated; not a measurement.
{"formula": "K2Zr(BO3)2", "space_group": "R-3m", "property": "band gap under pressure", "method": {"name": "r²SCAN, from cells of slightly less and more volume with the shape and atoms relaxed, at 0 K", "program": "dft", "known_error": "In our tests of r²SCAN on nine mostly stiff crystals without moments, the gap's dE/d ln V was on average 1.0 eV from the measured one and its dE/dP 7 meV per GPa, though a soft crystal's error per GPa can be many times that."}, "notes": ["The remaining notes are on the crystal's structure and ground state.", "The gap in r²SCAN is typically 20 to 30% too narrow, by our tests."], "values": {"gap_slope_with_pressure_meV_per_GPa": 16.3, "gap_slope_with_log_volume_eV": -1.02, "least_direct_gap_slope_with_log_volume_eV": -1.02, "hydrostatic_bulk_modulus_GPa": 62.5}, "structure": {"cell": {"a": 5.297, "c": 17.456}, "sites": [["K", "6c", 0, 0, 0.21], ["Zr", "3a", 0, 0, 0], ["B", "6c", 0, 0, 0.404], ["O", "18h", 0.15, 0.85, 0.5955]], "relaxed_in": "r²SCAN", "starting_structure": "a measured one from the Crystallography Open Database"}, "ground_state": {"method": "r²SCAN", "program": "dft", "energy_above_hull_meV_per_atom": 0, "band_gap_eV": 4.14, "magnetic_order": "none"}, "notes_on_the_results": {"notes": ["With 2% less and more volume (steps of 0.02 in ln V), and the shape and atoms relaxed, the pressure changes by +1.33 and −1.17 GPa, which is a bulk modulus of 62.5 GPa. Each 1% of volume changes a by 0.11% and c by 0.77%.", "The r²SCAN gap changes by +21 meV when squeezed and by −20 meV when stretched, so dE/d ln V is −1.02 eV and dE/dP is 16.3 meV per GPa.", "The gap stays direct, so the least direct gap has nearly the same slope."]}, "run_times": {"this_property": ["r²SCAN relaxation in a fixed cell, 5 runs (11 atoms, 245 k-points): from 6 s (1 step) to 12 s (5 steps) on 16 vCPUs (AMD EPYC), summing to 41 s.", "r²SCAN single point with band energies, 3 runs (11 atoms, 108 k-points, bands at 39 k-points): 8 to 10 s each on 4 vCPUs (AMD EPYC), summing to 28 s.", "Together these used 13 vCPU-minutes."]}}